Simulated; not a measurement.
{"formula": "ZnTi(SO4)3", "space_group": "R3c", "property": "infrared spectrum", "method": {"name": "r²SCAN, from the harmonic vibrations at Γ and the Born charges", "program": "dft", "known_error": "In our tests of r²SCAN on 200 measured infrared and Raman lines of 41 crystals, half of the frequencies were within 1.6% and nine in ten within 7%, soft ones worst, but no intensity was compared with a measurement."}, "notes": ["By symmetry, the optical modes are 16A1 + 33E, seen in both Raman and infrared spectra; and 17A2, seen in neither.", "Only a few kinds of bond are examined in naming a mode's motion, so it may also stretch others.", "The lines are at their harmonic, transverse frequencies. Stability away from Γ wasn't calculated. Intensities are areas, averaged over directions and for a mole of the formula as it's written. A relative one has the largest as 100, and is null where symmetry forbids the line. Brackets give the direction of the field that is absorbed. Only the main shares of the kinetic energy are given.", "The remaining notes are on the crystal's structure and ground state.", "The gap in r²SCAN is typically 20 to 30% too narrow, by our tests."], "caution": "Some of these results are doubtful; see the notes after them.", "values": {"infrared_active_lines": 49, "strongest_line_cm-1": 929, "its_intensity_km_per_mol": 4329, "total_intensity_km_per_mol": 22243, "highest_polar_longitudinal_frequency_cm-1": 1307, "lines": [{"frequency_cm-1": 61, "symmetry": "E (⊥ c)", "relative_intensity": 0, "raman_active": true, "kinetic_energy": "O 85%", "motion": "turns SO₄ groups"}, {"frequency_cm-1": 64, "symmetry": "A2", "relative_intensity": null, "raman_active": false, "kinetic_energy": "O 76%, Zn 20%", "motion": "turns SO₄ groups"}, {"frequency_cm-1": 88, "symmetry": "E (⊥ c)", "relative_intensity": 0, "raman_active": true, "kinetic_energy": "O 76%"}, {"frequency_cm-1": 110, "symmetry": "A1 (∥ c)", "relative_intensity": 0, "raman_active": true, "kinetic_energy": "O 45%, Zn 34%, S 19%", "motion": "shifts SO₄ groups"}, {"frequency_cm-1": 112, "symmetry": "E (⊥ c)", "relative_intensity": 0, "raman_active": true, "kinetic_energy": "O 60%, Zn 23%"}, {"frequency_cm-1": 120, "symmetry": "A1 (∥ c)", "relative_intensity": 0, "raman_active": true, "kinetic_energy": "O 83%", "motion": "turns SO₄ groups"}, {"frequency_cm-1": 127, "symmetry": "E (⊥ c)", "relative_intensity": 0, "raman_active": true, "kinetic_energy": "O 77%"}, {"frequency_cm-1": 129, "symmetry": "E (⊥ c)", "relative_intensity": 0, "raman_active": true, "kinetic_energy": "O 62%, Zn 21%"}, {"frequency_cm-1": 136, "symmetry": "E (⊥ c)", "relative_intensity": 1, "raman_active": true, "kinetic_energy": "O 55%, Zn 26%, S 17%"}, {"frequency_cm-1": 141, "symmetry": "A2", "relative_intensity": null, "raman_active": false, "kinetic_energy": "O 50%, S 24%, Zn 22%", "motion": "shifts SO₄ groups"}, {"frequency_cm-1": 150, "symmetry": "A1 (∥ c)", "relative_intensity": 1, "raman_active": true, "kinetic_energy": "O 64%, S 22%"}, {"frequency_cm-1": 160, "symmetry": "A2", "relative_intensity": null, "raman_active": false, "kinetic_energy": "O 89%", "motion": "turns SO₄ groups"}, {"frequency_cm-1": 167, "symmetry": "E (⊥ c)", "relative_intensity": 1, "raman_active": true, "kinetic_energy": "O 62%, Zn 20%"}, {"frequency_cm-1": 173, "symmetry": "A1 (∥ c)", "relative_intensity": 0, "raman_active": true, "kinetic_energy": "O 87%", "motion": "turns SO₄ groups"}, {"frequency_cm-1": 174, "symmetry": "E (⊥ c)", "relative_intensity": 0, "raman_active": true, "kinetic_energy": "O 87%", "motion": "turns SO₄ groups"}, {"frequency_cm-1": 193, "symmetry": "A2", "relative_intensity": null, "raman_active": false, "kinetic_energy": "Zn 51%, O 43%"}, {"frequency_cm-1": 194, "symmetry": "E (⊥ c)", "relative_intensity": 0, "raman_active": true, "kinetic_energy": "O 67%, Zn 24%", "motion": "turns SO₄ groups"}, {"frequency_cm-1": 206, "symmetry": "E (⊥ c)", "relative_intensity": 20, "raman_active": true, "kinetic_energy": "O 58%, Ti 29%"}, {"frequency_cm-1": 212, "symmetry": "A2", "relative_intensity": null, "raman_active": false, "kinetic_energy": "O 93%", "motion": "turns SO₄ groups"}, {"frequency_cm-1": 213, "symmetry": "E (⊥ c)", "relative_intensity": 10, "raman_active": true, "kinetic_energy": "O 64%"}, {"frequency_cm-1": 221, "symmetry": "A1 (∥ c)", "relative_intensity": 18, "raman_active": true, "kinetic_energy": "O 52%, Ti 22%, Zn 18%"}, {"frequency_cm-1": 252, "symmetry": "E (⊥ c)", "relative_intensity": 15, "raman_active": true, "kinetic_energy": "O 64%, Zn 20%"}, {"frequency_cm-1": 254, "symmetry": "A2", "relative_intensity": null, "raman_active": false, "kinetic_energy": "O 72%, S 27%", "motion": "shifts SO₄ groups"}, {"frequency_cm-1": 256, "symmetry": "A1 (∥ c)", "relative_intensity": 4, "raman_active": true, "kinetic_energy": "O 72%"}, {"frequency_cm-1": 266, "symmetry": "E (⊥ c)", "relative_intensity": 4, "raman_active": true, "kinetic_energy": "O 89%"}, {"frequency_cm-1": 284, "symmetry": "A1 (∥ c)", "relative_intensity": 45, "raman_active": true, "kinetic_energy": "O 75%, Ti 22%", "motion": "stretches Ti–O"}, {"frequency_cm-1": 302, "symmetry": "E (⊥ c)", "relative_intensity": 33, "raman_active": true, "kinetic_energy": "O 74%, Ti 19%", "motion": "stretches Ti–O"}, {"frequency_cm-1": 330, "symmetry": "A2", "relative_intensity": null, "raman_active": false, "kinetic_energy": "Ti 56%, O 36%"}, {"frequency_cm-1": 336, "symmetry": "E (⊥ c)", "relative_intensity": 17, "raman_active": true, "kinetic_energy": "Ti 70%, O 27%"}, {"frequency_cm-1": 348, "symmetry": "A2", "relative_intensity": null, "raman_active": false, "kinetic_energy": "O 76%"}, {"frequency_cm-1": 408, "symmetry": "E (⊥ c)", "relative_intensity": 0, "raman_active": true, "kinetic_energy": "O 99%", "motion": "bends SO₄ groups"}, {"frequency_cm-1": 433, "symmetry": "E (⊥ c)", "relative_intensity": 0, "raman_active": true, "kinetic_energy": "O 96%", "motion": "bends SO₄ groups"}, {"frequency_cm-1": 444, "symmetry": "A1 (∥ c)", "relative_intensity": 0, "raman_active": true, "kinetic_energy": "O 100%", "motion": "bends SO₄ groups"}, {"frequency_cm-1": 446, "symmetry": "A2", "relative_intensity": null, "raman_active": false, "kinetic_energy": "O 91%", "motion": "bends SO₄ groups"}, {"frequency_cm-1": 449, "symmetry": "E (⊥ c)", "relative_intensity": 0, "raman_active": true, "kinetic_energy": "O 98%", "motion": "bends SO₄ groups"}, {"frequency_cm-1": 457, "symmetry": "E (⊥ c)", "relative_intensity": 0, "raman_active": true, "kinetic_energy": "O 95%", "motion": "bends SO₄ groups"}, {"frequency_cm-1": 460, "symmetry": "A1 (∥ c)", "relative_intensity": 0, "raman_active": true, "kinetic_energy": "O 96%", "motion": "bends SO₄ groups"}, {"frequency_cm-1": 470, "symmetry": "A2", "relative_intensity": null, "raman_active": false, "kinetic_energy": "O 88%", "motion": "bends SO₄ groups"}, {"frequency_cm-1": 563, "symmetry": "E (⊥ c)", "relative_intensity": 2, "raman_active": true, "kinetic_energy": "O 74%, S 25%", "motion": "bends SO₄ groups"}, {"frequency_cm-1": 570, "symmetry": "E (⊥ c)", "relative_intensity": 5, "raman_active": true, "kinetic_energy": "O 73%, S 26%", "motion": "bends SO₄ groups"}, {"frequency_cm-1": 577, "symmetry": "A1 (∥ c)", "relative_intensity": 0, "raman_active": true, "kinetic_energy": "O 75%, S 24%", "motion": "bends SO₄ groups"}, {"frequency_cm-1": 586, "symmetry": "A2", "relative_intensity": null, "raman_active": false, "kinetic_energy": "O 77%, S 23%", "motion": "bends SO₄ groups"}, {"frequency_cm-1": 599, "symmetry": "E (⊥ c)", "relative_intensity": 0, "raman_active": true, "kinetic_energy": "O 55%, S 45%", "motion": "bends SO₄ groups"}, {"frequency_cm-1": 617, "symmetry": "A2", "relative_intensity": null, "raman_active": false, "kinetic_energy": "O 63%, S 37%", "motion": "bends SO₄ groups"}, {"frequency_cm-1": 626, "symmetry": "E (⊥ c)", "relative_intensity": 1, "raman_active": true, "kinetic_energy": "O 62%, S 29%", "motion": "bends SO₄ groups"}, {"frequency_cm-1": 627, "symmetry": "A1 (∥ c)", "relative_intensity": 0, "raman_active": true, "kinetic_energy": "O 62%, S 29%", "motion": "bends SO₄ groups"}, {"frequency_cm-1": 647, "symmetry": "A1 (∥ c)", "relative_intensity": 2, "raman_active": true, "kinetic_energy": "O 67%, S 33%", "motion": "bends SO₄ groups"}, {"frequency_cm-1": 648, "symmetry": "E (⊥ c)", "relative_intensity": 0, "raman_active": true, "kinetic_energy": "O 70%, S 28%", "motion": "bends SO₄ groups"}, {"frequency_cm-1": 663, "symmetry": "E (⊥ c)", "relative_intensity": 2, "raman_active": true, "kinetic_energy": "O 68%, S 25%", "motion": "bends SO₄ groups"}, {"frequency_cm-1": 667, "symmetry": "A2", "relative_intensity": null, "raman_active": false, "kinetic_energy": "O 66%, S 26%", "motion": "bends SO₄ groups"}, {"frequency_cm-1": 909, "symmetry": "E (⊥ c)", "relative_intensity": 20, "raman_active": true, "kinetic_energy": "O 63%, S 36%", "motion": "stretches S–O antisymmetrically"}, {"frequency_cm-1": 921, "symmetry": "A1 (∥ c)", "relative_intensity": 84, "raman_active": true, "kinetic_energy": "O 54%, S 43%", "motion": "stretches S–O antisymmetrically"}, {"frequency_cm-1": 929, "symmetry": "E (⊥ c)", "relative_intensity": 100, "raman_active": true, "kinetic_energy": "O 57%, S 40%", "motion": "stretches S–O antisymmetrically"}, {"frequency_cm-1": 1006, "symmetry": "E (⊥ c)", "relative_intensity": 10, "raman_active": true, "kinetic_energy": "O 86%", "motion": "stretches S–O"}, {"frequency_cm-1": 1020, "symmetry": "A2", "relative_intensity": null, "raman_active": false, "kinetic_energy": "O 88%", "motion": "stretches S–O"}, {"frequency_cm-1": 1025, "symmetry": "E (⊥ c)", "relative_intensity": 15, "raman_active": true, "kinetic_energy": "O 90%", "motion": "stretches S–O"}, {"frequency_cm-1": 1080, "symmetry": "A1 (∥ c)", "relative_intensity": 0, "raman_active": true, "kinetic_energy": "O 99%", "motion": "stretches S–O symmetrically"}, {"frequency_cm-1": 1141, "symmetry": "E (⊥ c)", "relative_intensity": 9, "raman_active": true, "kinetic_energy": "O 73%, S 26%", "motion": "stretches S–O"}, {"frequency_cm-1": 1158, "symmetry": "E (⊥ c)", "relative_intensity": 27, "raman_active": true, "kinetic_energy": "O 70%, S 30%", "motion": "stretches S–O antisymmetrically"}, {"frequency_cm-1": 1160, "symmetry": "A2", "relative_intensity": null, "raman_active": false, "kinetic_energy": "O 70%, S 29%", "motion": "stretches S–O antisymmetrically"}, {"frequency_cm-1": 1188, "symmetry": "A2", "relative_intensity": null, "raman_active": false, "kinetic_energy": "O 65%, S 35%", "motion": "stretches S–O antisymmetrically"}, {"frequency_cm-1": 1228, "symmetry": "E (⊥ c)", "relative_intensity": 4, "raman_active": true, "kinetic_energy": "O 56%, S 44%", "motion": "stretches S–O antisymmetrically"}, {"frequency_cm-1": 1235, "symmetry": "A1 (∥ c)", "relative_intensity": 14, "raman_active": true, "kinetic_energy": "O 63%, S 37%", "motion": "stretches S–O antisymmetrically"}, {"frequency_cm-1": 1265, "symmetry": "E (⊥ c)", "relative_intensity": 31, "raman_active": true, "kinetic_energy": "O 57%, S 43%", "motion": "stretches S–O antisymmetrically"}, {"frequency_cm-1": 1269, "symmetry": "A1 (∥ c)", "relative_intensity": 12, "raman_active": true, "kinetic_energy": "O 59%, S 41%", "motion": "stretches S–O antisymmetrically"}, {"frequency_cm-1": 1344, "symmetry": "A2", "relative_intensity": null, "raman_active": false, "kinetic_energy": "O 58%, S 42%", "motion": "stretches S–O antisymmetrically"}]}, "structure": {"cell": {"a": 8.233, "c": 23.544}, "sites": [["Zn", "6a", 0, 0, 0.0058], ["Ti", "6a", 0, 0, 0.2018], ["S", "18b", -0.0035, 0.2861, 0.1033], ["O", "18b", 0.0785, 0.2272, 0.0591], ["O", "18b", 0.0653, 0.2146, 0.7492], ["O", "18b", 0.1208, 0.4772, 0.1209], ["O", "18b", 0.1785, 0.4498, 0.8199]], "relaxed_in": "r²SCAN", "starting_structure": "a calculated one from the Materials Project"}, "ground_state": {"method": "r²SCAN", "program": "dft", "energy_above_hull_meV_per_atom": 0, "magnetic_order": "none"}, "notes_on_the_results": {"notes": ["The second strongest line, at 921 cm⁻¹, is 84% as strong as the strongest, so a small error could make them change places.", "The Born charges, as means over directions and each element's atoms, are 2.68 for Zn, 6.40 for Ti, 4.60 for S and −1.91 for O. A line's dipole needn't follow from the mean Born charges, since their principal values run from 3.36 to 6.51 for S and from −5.40 to −0.80 for O.", "The remaining notes are on the crystal's structure and ground state.", "The crystal's relaxation moved far from the starting structure."]}, "run_times": {"this_property": ["r²SCAN DFPT Γ-point phonons, permittivity and Born charges with their ground state (34 atoms, 50 k-points, further k-points of its own for the field's response): 4.0 min on 16 vCPUs (Intel Xeon)."]}}